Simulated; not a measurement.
{"formula": "C12H15ClN2O2S", "space_group": "P-1", "property": "Bader charges", "method": {"name": "r²SCAN+rVV10, with Bader's analysis of the density", "program": "our DFT code", "known_error": "In our tests on over 100 crystals, our DFT code's and VASP's mean charges of an element differed by 0.01 e in the median, and by about 0.3 e at most, in perchlorates, where our DFT code's match a calculation with all the electrons."}, "notes": ["Sites are numbered by element in the order of the structure's list, and are given only where an element's atoms differ by 0.05 e or more.", "A Bader charge is not an oxidation state: in a salt it's usually smaller, and in an alloy it also counts how the atoms share the space.", "Our own script averages the atoms' charges, and gives any maximum of the density on a bond between two like atoms of a non-metal or metalloid to those atoms.", "The remaining notes are on the crystal's structure and ground state.", "In a crystal of molecules, the gap in r²SCAN+rVV10 was typically 35 to 45% narrower than by G₀W₀ in our tests."], "structure": {"cell": {"a": 7.117, "b": 8.579, "c": 11.458, "alpha": 70.01, "beta": 78.21, "gamma": 71.57}, "sites": [["C", "2i", 0.0453, 0.262, 0.2478], ["C", "2i", 0.1339, 0.2387, 0.4551], ["C", "2i", 0.138, 0.158, 0.3673], ["C", "2i", 0.212, 0.14, 0.5668], ["C", "2i", 0.2203, -0.0188, 0.3928], ["C", "2i", 0.2409, 0.7195, 0.0641], ["C", "2i", 0.2387, 0.896, 0.973], ["C", "2i", 0.2929, 0.9633, 0.5944], ["C", "2i", 0.2958, 0.8847, 0.506], ["C", "2i", 0.3771, 0.5668, 0.3413], ["C", "2i", 0.4185, 0.2906, 0.967], ["C", "2i", 0.4638, 0.5064, 0.2265], ["H", "2i", 0.066, 0.3758, 0.4355], ["H", "2i", 0.1238, 0.7258, 0.1418], ["H", "2i", 0.1414, 0.931, 0.9009], ["H", "2i", 0.1353, 0.291, 0.0284], ["H", "2i", 0.1618, 0.4482, 0.8796], ["H", "2i", 0.2009, 0.9941, 0.0207], ["H", "2i", 0.222, 0.6332, 0.0181], ["H", "2i", 0.2199, 0.9215, 0.3236], ["H", "2i", 0.2195, 0.6355, 0.337], ["H", "2i", 0.3519, 0.8893, 0.6828], ["H", "2i", 0.3546, 0.7464, 0.527], ["H", "2i", 0.3895, 0.4154, 0.2213], ["H", "2i", 0.3773, 0.5579, 0.7708], ["H", "2i", 0.3877, 0.4568, 0.4255], ["H", "2i", 0.4577, 0.6511, 0.3491], ["O", "2i", 0.0261, 0.5786, 0.7686], ["O", "2i", 0.0455, 0.1837, 0.1723], ["N", "2i", 0.228, 0.3457, 0.9537], ["N", "2i", 0.4363, 0.6506, 0.1116], ["S", "2i", 0.4944, 0.8762, 0.9003], ["Cl", "2i", 0.2041, 0.2424, 0.6765]], "relaxed_in": "r²SCAN+rVV10", "starting_structure": "a measured one from the Crystallography Open Database"}, "values": {"mean_charges_e": {"C": 0.29, "H": 0.13, "O": -1.28, "N": -1.33, "S": 0.17, "Cl": -0.27}, "charges_of_unlike_sites_e": {"C1": 1.73, "C2": 0.0, "C3": -0.02, "C4": 0.02, "C5": -0.02, "C6": 0.35, "C7": -0.11, "C8": 0.02, "C9": -0.02, "C10": -0.02, "C11": 1.14, "C12": 0.34, "H1": 0.1, "H2": 0.08, "H3": 0.12, "H4": 0.53, "H5": 0.55, "H6": 0.07, "H7": 0.05, "H8": 0.08, "H9": 0.02, "H10": 0.07, "H11": 0.05, "H12": 0.05, "H13": 0.06, "H14": 0.02, "H15": 0.03, "N1": -1.39, "N2": -1.27}, "mean_basin_volumes_Å3": {"C": 8.9, "H": 5.7, "O": 17.1, "N": 14.1, "S": 24.5, "Cl": 29.4}}, "ground_state": {"method": "r²SCAN+rVV10", "program": "our DFT code", "energy_above_hull_meV_per_atom": 194, "magnetic_order": "none"}, "notes_on_the_results": {"notes": ["The remaining notes are on the crystal's structure and ground state.", "Its volume ends 8% smaller than in the measured structure from which it began. The calculation leaves out thermal and zero-point expansion."]}, "run_times": {"this_property": ["Our DFT code, r²SCAN+rVV10 single point with Bader charges (66 atoms, 72 k-points): 38 s on 16 vCPUs (AMD EPYC)."]}}